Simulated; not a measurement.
{"formula": "FeRu3", "space_group": "Pmm2", "property": "orbital make-up of the electronic states", "method": {"name": "r²SCAN, with Löwdin's projections of the states", "program": "our DFT code", "known_error": "In our tests on 61 crystals, our DFT code and VASP agreed within 0.05 eV on a centre and 1 point on a share nine times in ten, but another choice of orbitals often changes a share by 10 to 60% of itself, and typically moves a centre by 0.1 eV, or by 0.3 for an early metal's d and 0.7 for a metal's p."}, "notes": ["Our DFT code projects the states on free atoms' orbitals, made orthogonal by Löwdin's method, and our own script averages over energy, so counts and shares are approximate.", "A shell's centre is the mean energy of the middle 80% of its filled states, over all its element's atoms, and its marks are the means around their 10% and 90% points. Its count includes its share of the bonds, so a formally empty shell has one too.", "Energies are from the Fermi level, and states are counted down to −12 eV. A shell may have gaps between its marks, so its centre is a mean and needn't be a level. Weight in a distant band can pull a mark far out, and the centre too.", "Densities of states are of both spins, and are converged to about 5%, except beside narrow peaks and in dips. Those at the Fermi level are averaged over about 0.1 eV, so beside a steep edge they take in its tail.", "The rest of the states lies in shells that aren't named, such as most elements' outer s, or in no orbital, as between the atoms. Most metals' empty p shells aren't projected on, so their neighbours' counts and shares take in part of that weight.", "The remaining notes are on the crystal's structure and ground state.", "r²SCAN puts the magnetic metals Cr, Fe and Co too low in energy beside many of their compounds, so one that has been made can seem unstable, most of all where that element is among its competing phases.", "r²SCAN can give a metal moments that are too large, or that the real one lacks, and can choose the wrong order."], "structure": {"cell": {"a": 2.709, "b": 4.218, "c": 4.599}, "sites": [["Fe", "1a", 0, 0, 0], ["Ru", "1b", 0, 0.5, 0.3378], ["Ru", "1c", 0.5, 0, 0.507], ["Ru", "1d", 0.5, 0.5, 0.8481]], "relaxed_in": "r²SCAN", "starting_structure": "a calculated one from the Alexandria database"}, "values": {"filled_shells": {"Fe 3d": {"electrons_per_atom": 6.6, "centre_eV": -3.14, "lower_mark_eV": -5.2, "upper_mark_eV": -0.9}, "Ru 4d": {"electrons_per_atom": 7.2, "centre_eV": -3.22, "lower_mark_eV": -5.6, "upper_mark_eV": -0.9}}, "states_at_the_fermi_level_per_eV_per_atom": 0.77, "mean_states_per_eV_per_atom_in_ranges_from_the_fermi_level": {"−1.5 to 0 eV": 1.04, "−0.3 to 0 eV": 0.67, "0 to 0.3 eV": 0.91, "0 to 1.5 eV": 1.14}, "shares_at_the_fermi_level_percent": {"Ru 4d": 77, "Fe 3d": 16, "the rest": 8}, "states_at_the_fermi_level_per_eV_per_atom_of_its_element": {"Fe 3d": 0.49, "Ru 4d": 0.79}}, "ground_state": {"method": "r²SCAN", "program": "our DFT code", "energy_above_hull_meV_per_atom": 78, "magnetic_order": "antiferromagnetic"}, "notes_on_the_results": {"notes": ["Within 1.5 eV of the Fermi level the density of states, per eV and atom and averaged over about 0.1 eV, is highest (1.84) at the upper end of that range. Within 1.5 eV of the Fermi level it is lowest (0.65) at −0.15 eV."]}, "run_times": {"this_property": ["Our DFT code, r²SCAN single point with density of states (8 atoms, 504 k-points, 2,688-point k-mesh for the density of states, spin-polarised): 74 s on 16 vCPUs (Intel Xeon)."]}}